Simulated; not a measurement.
{"formula": "Ni7Pt3", "space_group": "C2/m", "property": "magnetic moments under pressure", "method": {"name": "r²SCAN, from cells of slightly less and more volume with the shape and atoms relaxed, at 0 K", "program": "dft", "known_error": "In our tests of r²SCAN on three strongly magnetic metals, the net moment's fall with pressure was within 12% of the measured one in two of them, but three times too small in YFe₂, and in 29 crystals whose d ln m/d ln V was 1 or more, another meta-GGA found no magnetic order in half, and typically differed by a factor of two in the rest."}, "notes": ["The values leave out spin–orbit coupling.", "The remaining notes are on the crystal's structure and ground state.", "r²SCAN can give a metal moments that are too large, or that the real one lacks, and can choose the wrong order."], "structure": {"cell": {"a": 13.182, "b": 3.666, "c": 5.146, "beta": 102.18}, "sites": [["Ni", "2a", 0, 0, 0], ["Ni", "4i", 0.1991, 0, 0.5997], ["Ni", "4i", 0.4003, 0, 0.6956], ["Ni", "4i", 0.4024, 0, 0.1966], ["Pt", "2c", 0, 0, 0.5], ["Pt", "4i", 0.1963, 0, 0.1089]], "relaxed_in": "r²SCAN", "starting_structure": "a calculated one from the Alexandria database"}, "values": {"log_moment_slope_with_log_volume": 0.74, "hydrostatic_bulk_modulus_GPa": 224}, "ground_state": {"method": "r²SCAN", "program": "dft", "energy_above_hull_meV_per_atom": 5, "magnetic_order": "ferromagnetic"}, "notes_on_the_results": {"notes": ["With 2% less and more volume (steps of 0.02 in ln V), and the shape and atoms relaxed, in the same magnetic order, the pressure changes by +4.72 and −4.24 GPa, which is a bulk modulus of 224 GPa. Each 1% of volume changes a by 0.35%, b by 0.34% and c by 0.31%, and the angles too.", "The integral of the spin density's size, which is 0.82 μB per atom, changes by −1.48% when squeezed and by +1.48% when stretched, so d ln m/d ln V is 0.74. The net moment changes by −0.085 and +0.087 μB per formula unit."]}, "run_times": {"this_property": ["r²SCAN relaxation in a fixed cell, 9 runs (10 atoms, 768 k-points, spin-polarised): from 28 s (1 step) to 1.9 min (2 steps) on 16 vCPUs (AMD EPYC), summing to 9.7 min."]}}